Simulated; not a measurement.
{"formula": "Rb3Tl3SnO8", "space_group": "R-3m", "property": "refractive index and optical absorption", "method": {"name": "r²SCAN by independent particles, moved to HSE06's gap, without excitons, local fields, phonons or spin–orbit coupling", "program": "dft", "known_error": "In our tests on 54 crystals with direct gaps over 1.2 eV, it missed the refractive index measured below the gap by 3% on average, while Abbe numbers were about a quarter too high, and absorption near the edge was often only half the measured."}, "notes": ["If p, d or f levels of Tl form a band edge, spin–orbit coupling mixes them, which can brighten a weak or forbidden transition, though not one that parity forbids, and can shrink the spread between polarisations.", "The onsets share the error of HSE06's gap. In our tests on 31 oxides and halides of Zn, Cd, Ga, In, Ge, Sn or Sb, HSE06's gap was nearly always narrower than the measured one, by 0.55 eV on average.", "The remaining notes are on the crystal's structure and ground state.", "The gap of an oxide of Zn, Cd, In or tetravalent Sn in r²SCAN is often half the real one."], "values": {"refractive_index_at_long_wavelengths": 2.0, "electronic_permittivity": 3.99, "refractive_index_at_589_nm": 2.09, "refractive_index_at_589_nm_by_polarisation": {"across c": 2.14, "along c": 1.98}, "birefringence_at_long_wavelengths": 0.133, "birefringence_at_589_nm": 0.151, "abbe_number": null, "onset_of_direct_absorption_at_1_per_μm_eV": 2.97, "onset_above_band_gap_eV": 0.71, "onset_of_direct_absorption_at_10_per_μm_eV": 3.62, "direct_absorption_at_589_nm_per_μm": 0, "efficiency_of_an_ideal_solar_cell_0.5_μm_thick_by_direct_absorption_percent": 5.4}, "structure": {"cell": {"a": 6.771, "c": 19.7}, "sites": [["Rb", "9d", 0.5, 0, 0.5], ["Tl", "9e", 0.5, 0, 0], ["Sn", "3a", 0, 0, 0], ["O", "6c", 0, 0, 0.2743], ["O", "18h", 0.1525, 0.8475, 0.0572]], "relaxed_in": "r²SCAN", "starting_structure": "a calculated one from the Alexandria database"}, "ground_state": {"method": "r²SCAN", "program": "dft", "energy_above_hull_meV_per_atom": 2, "magnetic_order": "none"}, "notes_on_the_results": {"notes": ["Every transition is moved up by 0.83 eV, which makes the least direct gap 2.38 eV, as in HSE06. The band gap in HSE06 is 2.26 eV, and without phonons nothing is absorbed between the two.", "The transition across r²SCAN's least direct gap, at Γ, is forbidden or nearly so: its Kane energy 2|p|²/m is under 0.01 eV. The first transition at that point whose mean Kane energy is 1 eV or more lies 0.61 eV higher.", "Direct absorption that is under 1 per μm, but can still matter in a thick piece, begins at the least direct gap of 2.38 eV.", "Some polarisation reaches 1 per μm at 2.89 eV, and at 2.99 eV all of them do, a spread of 0.09 eV. By axis, it is first reached at 2.89 eV across c and 2.99 eV along c.", "Up to 9 eV, the mean ε₂, smoothed by 0.1 eV, has peaks of 2.9 at 4.7 eV, 3.5 at 6.7 eV, 4.2 at 7.5 eV and 3.1 at 8.3 eV.", "The mean index rises by 0.0895 from 656 to 486 nm, for an Abbe number of 12.1, which doesn't count, since the crystal absorbs at or near those wavelengths.", "Sunlight (AM1.5G) offers 9.6 mA/cm² above the band gap of 2.26 eV, of which a film 500 nm thick on a mirror, with no reflection at its front, absorbs 3.1 by direct transitions. With only the radiative loss of a perfect absorber with that gap, a film's efficiency would be 5.4%."]}, "run_times": {"this_property": ["HSE06 single point (15 atoms, 4×4×4 k-mesh): 10 s on 16 vCPUs (AMD EPYC).", "r²SCAN single point with independent-particle optics (15 atoms, 4×4×4 k-mesh, 117 bands, k·p interpolation between the k-points): 54 s on 4 vCPUs (Intel Xeon).", "r²SCAN single point with independent-particle optics (15 atoms, 4×4×4 k-mesh, 1 k-point for the optics, 24 empty bands): 21 s on 4 vCPUs (Intel Xeon).", "Together these used 7.7 vCPU-minutes."]}}